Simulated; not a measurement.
{"property": "adsorption energy beyond DFT", "adsorbate": "SiCl4", "adsorbate_name": "silicon tetrachloride", "adsorbate_formula": "Cl4Si", "surface": "bare Al(111)", "series": ["Adsorption of the chlorosilanes on bare Al(111), changing the number of Cl", "Adsorption of the methylchlorosilanes on bare Al(111), changing the number of Cl", "Adsorption of the compounds SiX4 on bare Al(111), changing the ligands", "Adsorption of the compounds MCl4 on bare Al(111), changing the central atom M", "Adsorption of SiCl4 on the close-packed faces of bare metals, changing the metal"], "definition": "The energy of the slab with one adsorbate, less those of the relaxed clean slab and the free adsorbate, so that a negative one means binding. It has no zero-point, thermal or spin–orbit term.", "slab": "The slab was cut from the bulk crystal, with 4 atomic layers. The lowest 2 are held at the bulk's places. Its cell has 64 Al, and one adsorbate on one side, which is 0.91 per nm².", "structures": "A value beyond DFT is from single points on r²SCAN+rVV10's lattice and structures, and not at its own minimum. The structure with the adsorbate is the lowest found in which it stays whole, from poses that learned potentials proposed. No atom of it is within bonding distance of the surface, and it has no ordinary hydrogen bond.", "methods": {"RPA": "Exact exchange and the RPA's correlation on PBEsol's orbitals, with PAW, cutoffs of 570 eV for the orbitals and 200 eV for the response, and the DFT code's own corrections for that cutoff and for the mesh. It takes the whole slab, without spin, in a cell 26 Å high, with a shifted 2×2 mesh, and the free adsorbate in a box. The slab has Fermi–Dirac smearing of 0.1 eV.", "the functionals": "Plane-wave PAW DFT, with a dipole correction and Gaussian smearing of 0.2 eV, extrapolated to none. r²SCAN+rVV10 relaxed the slabs at a cutoff of 570 eV with a shifted 2×2 mesh, and their energies are single points with a Γ-centred 3×3 mesh. rev-vdW-DF2 and vdW-DF2 each relaxed the lowest structure and its references again, with no search of its own (so a looser form may be lower in it) and with the slab scaled to its own lattice, at 510 eV (570 for vdW-DF2). The free adsorbate is in a box, at Γ with 0.01 eV of smearing. The DFT code's cutoffs are the middle of a smooth edge, and its single points have its search for lower electronic states. The slab's runs have no spin."}, "known_errors": {"beyond DFT": "This sort of face and adsorbate is unchecked against measurements. Against 16 measured energies of NH₃ and small organic molecules on Cu, Ag, Au and Pt, RPA erred by 0.12 eV (18%) on average, and missed our marks for changes between like cases; r²SCAN+rVV10 erred by 0.22 eV (31%) in the same cases. In tests of convergence alone, a finer mesh or a higher response cutoff moved the RPA by 0.01 eV (1%) on average.", "the functionals": "Against 16 measured energies of NH₃ and small organic molecules on Cu, Ag, Au and Pt, r²SCAN+rVV10 failed our check. It missed them by 0.22 eV on average (31% of their mean), always binding too strongly, and changes between like cases by 0.22 eV (42%). The other methods' errors in the energies were 11% in rev-vdW-DF2, 34% in vdW-DF2 and 55% in RPBE (4 cases). None of those adsorbates had Cl or Si. Against the RPA on its own structures, on Cu, Ru, Mo and TiN, r²SCAN+rVV10 bound molecules more strongly by 0.42 eV on average (44%, in 38 cases), and atoms and radicals by 0.45 eV (12%, in 17). rev-vdW-DF2 did so by 21% and 13%. In 70 random cases, two searches that were at least as thorough as this one differed by over 0.05 eV in five (by up to 1.2 eV, or about 50%), and in a sixth only one of them found a minimum with the molecule whole. So a lower structure is missed in a few per cent or more. In 25 cases, 1.3 to 2 times the area moved the energy by 0.02 eV on average (1%), and 0.19 at most. On ten metallic faces two more held layers moved CO's and O's energies by 0.06 eV on average (2%), and by 0.13 at most."}, "notes": ["In r²SCAN+rVV10 the search also met a lower product of a reaction, so the whole adsorbate is at best metastable."], "doubts": ["Some of these results are doubtful; see the notes after them."], "adsorption_energy_eV": {"RPA": -0.26, "r²SCAN+rVV10": -0.36, "rev-vdW-DF2": -0.38, "vdW-DF2": -0.38}, "agreement": "All the methods agree on the sign.", "structure": {"about": "In Å, from the slab's nearest atom, with z along the outward normal.", "cell_ang": [[11.281, 0.0, 0.0], [-5.641, 9.77, 0.0], [0.0, 0.0, 28.0]], "adsorbate": ["Si 0.02 -1.63 4.39", "Cl -1.63 -2.59 3.71", "Cl 1.68 -2.59 3.72", "Cl 0.03 0.27 3.71", "Cl 0.02 -1.63 6.41"], "nearest_atoms_of_the_slab": ["Al 0.00 0.00 0.00", "Al -1.41 -2.44 0.00", "Al 1.41 -2.44 0.00", "Al 4.23 -2.44 0.04", "Al 2.82 -4.88 0.04", "Al 1.41 2.44 0.03", "Al -1.41 2.44 0.04", "Al -4.23 -2.44 0.04", "Al -2.82 -4.88 0.03", "Al 2.82 0.00 0.03"]}, "notes_on_the_results": {"doubts": ["In vdW-DF2 the lower product moved an atom of the slab by 1.0 Å, against 0.3 in r²SCAN+rVV10, and opened 3 bonds in all, against 1, so that value may be for another structure."]}, "run_times": ["the RPA on PBEsol's orbitals, in the DFT code, 2 runs (64 to 69 atoms): 162 to 191 s each on one H200.", "the RPA on PBEsol's orbitals, for the free adsorbate, in the DFT code (5 atoms): 21 s on one H100."]}